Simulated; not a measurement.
{"material": "amorphous SiO₂/largely crystalline HfO₂ with an oxide layer of 75% Ti and 25% Be", "family": "dipole layers between amorphous silica and largely crystalline hafnia", "design": {"dopant": "Ti", "codopant": "Be", "share": 25}, "added_cations_1e14_per_cm2": {"Be": 1.81, "Ti": 5.44}, "method": "Learned potentials made this structure. NEP89 quenched the two films, and PET-MAD relaxed them, and then, with every mass set to 25 u, melted the middle of the stack at 5000 K, held it at 3200 K for 4.5 ps, cooled it to 1400 K in 9 ps and then to 100 K, and relaxed it. r²SCAN at 500 eV (PAW, Γ point, dipole correction) then relaxed it for up to 12 steps, towards 0.12 eV/Å. Atoms tagged 0 stayed where the potentials put them, and those tagged 2 moved as one body. The undoped stacks' and crystalline oxides' values were calculated beforehand in the DFT code, with the same PAW files. A threshold shift is the vacuum step of a blank, which is the same stack with a layer of HfO₂, less this stack's.", "check_against_measurements": "This method missed its check: for six elements, differences between mean shifts were 0.32 V off, where 0.25 was allowed and predicting no change gives 0.44. That supports a large change's direction, and not its size. The other quantities are unchecked. No measured shift was compared for Be. Measured with Ti alone, in other stacks: about +0.25 V for 1 nm of its oxide (Maeng et al., Applied Physics Letters 96, 082905, 2010).", "limits": "There is no silicon channel, gate metal or fixed charge, and the layer was put at the interface by hand. The potentials have no explicit long-range electrostatics. PET-MAD's energies favour large dipoles more than r²SCAN's do, so it probably exaggerates differences between layers. The slab's free faces can set its gap. The melt's height is fixed by an assumed volume for each oxide, which the added thickness mostly repeats.", "note": "This is one small glass. Its step scatters from glass to glass by 0.6 to 1.2 V, depending on the layer, so only the mean of many is a prediction. A state's shares are as the DFT code divides it among the atoms, and another division would give other shares.", "zero_of_the_shifts": "The blank only adds HfO₂ to HfO₂, which should shift nothing, yet its vacuum step lies 0.26 ± 0.05 V from that of the stack with no layer, for an unknown cause. So the zero of these shifts is unsure by about that much, and those from the blank were mostly more negative than the measured ones. This layer's mean shift is negative from the blank and positive from the stack with no layer, so the calculation doesn't show which way it moves a threshold.", "threshold_shift_of_all_cells_V": {"mean": -0.066, "standard_error": 0.066, "cells": 126, "mean_from_the_stack_with_no_layer": 0.199}, "r2SCAN": {"vacuum_step_hafnia_less_silica_eV": -1.822, "slab_gap_eV": 2.347, "highest_filled_state_shares": {"Si": 0.0, "O": 0.94, "Hf": 0.03, "Ti": 0.02, "Be": 0.0}, "lowest_empty_state_shares": {"Si": 0.01, "O": 0.2, "Hf": 0.01, "Ti": 0.78, "Be": 0.0}, "threshold_shift_V": -0.153, "largest_force_left_eV_per_angstrom": 0.075, "dopants": {"Be": {"effective_coordination_number": 2.92, "oxygen_bond_angstrom": 1.549, "share_of_its_oxygens_on_Si": 0.67, "share_of_its_oxygens_on_Hf": 0.17}, "Ti": {"effective_coordination_number": 4.48, "oxygen_bond_angstrom": 1.891, "share_of_its_oxygens_on_Si": 0.46, "share_of_its_oxygens_on_Hf": 0.54}}, "Si_O_Si_bridges": 39, "oxygens_on_one_Si": 18, "O_O_bonds": 0}, "structure_from_the_learned_potentials": {"cell_angstrom": [10.5, 10.5, 29.0], "elements": "Si Si O O O Si O Si Si O O Si O O Si O O O O O O Si O O Si Si Si Si O O O Si O O O O Si O Si O O O O O Si O O O Si O O Si O Si O O Si O O O Si O Si O O O O O Si O Si O O O O Hf O Hf O Hf O O Hf O Hf Hf O O Hf O O O Hf O Hf O Hf O O O Hf O Hf O Hf Hf O Hf O O O O O O O O O O O O Hf O O O O Hf Hf O O Hf O O O Hf Hf Hf O Hf O O Hf O O O O O O O Ti Ti O O Ti O O O Ti Ti O O Ti Be O Be O O", "tags": "0110110001000111101101101011110110011101111111001001001110100000110001002121111122221222211212122111112211122121112121212212121212222122211122111111111111111111111111", "positions_angstrom": [[5.265, 9.789, 6.439], [7.483, 5.824, 9.435], [3.098, 1.518, 13.973], [4.364, 3.748, 6.844], [8.556, 5.431, 10.588], [1.865, 2.307, 13.293], [2.082, 4.79, 7.494], [4.171, 7.804, 8.452], [0.012, 1.104, 7.166], [2.586, 9.729, 12.464], [4.382, 6.175, 8.171], [0.307, 8.926, 6.174], [2.952, 1.602, 7.649], [8.727, 1.446, 13.017], [9.59, 8.895, 11.432], [7.744, 3.838, 13.155], [7.076, 7.908, 13.719], [5.263, 8.869, 7.816], [9.523, 3.105, 11.205], [10.267, 9.899, 14.259], [6.665, 4.502, 8.964], [5.34, 7.536, 10.94], [1.805, 2.933, 9.387], [0.81, 10.486, 6.277], [9.136, 0.616, 14.359], [8.231, 9.89, 6.411], [1.409, 5.149, 12.93], [6.816, 9.216, 12.807], [2.406, 3.816, 12.814], [0.28, 9.934, 11.133], [0.596, 0.721, 8.664], [8.21, 2.728, 12.114], [7.324, 3.495, 17.386], [3.448, 6.298, 5.803], [4.139, 8.991, 5.513], [8.233, 9.558, 12.05], [1.723, 0.08, 11.419], [7.034, 2.532, 10.938], [2.056, 1.378, 8.982], [5.054, 6.447, 12.062], [9.295, 8.181, 10.02], [0.569, 2.534, 14.193], [6.477, 6.957, 9.966], [2.135, 2.96, 16.102], [9.902, 4.531, 10.561], [1.408, 1.559, 11.968], [1.498, 8.148, 5.383], [10.365, 4.466, 8.97], [7.881, 4.748, 16.589], [6.758, 9.815, 5.752], [2.825, 8.132, 7.594], [5.987, 3.322, 9.94], [8.307, 6.558, 8.263], [2.994, 7.885, 5.986], [4.042, 7.928, 10.039], [2.644, 0.376, 10.095], [10.439, 8.275, 14.161], [8.932, 0.849, 6.802], [0.834, 5.194, 14.458], [9.318, 9.075, 5.485], [3.603, 5.219, 7.064], [0.397, 2.699, 7.055], [4.455, 2.186, 7.45], [5.073, 0.924, 6.613], [4.82, 3.966, 10.885], [0.475, 5.192, 11.622], [5.297, 2.321, 8.849], [10.45, 8.149, 7.592], [1.056, 3.74, 8.164], [5.821, 8.918, 11.564], [9.045, 8.014, 8.422], [8.076, 9.159, 7.844], [2.089, 5.731, 23.557], [9.354, 7.166, 19.657], [9.084, 5.731, 23.554], [7.476, 7.48, 15.579], [1.355, 7.731, 14.779], [3.776, 5.964, 19.389], [9.453, 4.51, 16.126], [7.317, 0.129, 19.501], [9.078, 2.922, 23.613], [2.083, 0.48, 23.563], [0.336, 1.772, 23.191], [0.34, 0.519, 21.608], [6.157, 0.201, 15.741], [9.091, 9.61, 22.094], [9.089, 0.482, 23.565], [0.335, 3.245, 21.805], [3.837, 7.021, 23.19], [3.691, 9.879, 18.141], [5.495, 7.076, 19.533], [5.586, 8.171, 23.617], [7.428, 6.445, 19.612], [5.582, 0.48, 23.55], [2.049, 8.657, 18.399], [7.344, 0.514, 21.607], [2.087, 4.358, 22.086], [0.982, 5.025, 17.481], [1.956, 7.099, 19.71], [1.964, 4.556, 19.93], [7.278, 3.215, 19.34], [5.443, 9.799, 20.008], [9.082, 4.356, 22.088], [7.322, 5.767, 21.607], [0.396, 5.868, 19.371], [3.964, 0.86, 19.482], [2.14, 1.855, 19.65], [5.58, 4.36, 22.09], [2.089, 2.923, 23.614], [6.443, 0.118, 17.689], [2.087, 8.173, 23.615], [8.691, 1.716, 19.419], [1.992, 9.846, 20.004], [5.884, 1.796, 19.666], [7.341, 8.491, 21.805], [8.618, 8.73, 16.754], [5.582, 5.729, 23.568], [8.857, 4.624, 19.855], [3.824, 0.511, 21.602], [10.181, 7.892, 12.598], [5.587, 9.602, 22.086], [5.579, 2.921, 23.614], [9.425, 1.531, 15.691], [3.838, 8.487, 21.797], [9.232, 9.854, 19.91], [3.832, 1.771, 23.183], [2.293, 3.328, 18.163], [3.834, 3.235, 21.789], [3.806, 4.62, 18.044], [7.336, 7.02, 23.191], [0.34, 8.491, 21.795], [0.341, 5.768, 21.602], [7.329, 3.241, 21.795], [0.259, 0.889, 19.409], [0.339, 7.024, 23.185], [2.088, 9.609, 22.088], [3.841, 5.764, 21.606], [5.321, 8.629, 18.184], [5.921, 8.518, 16.251], [3.857, 8.275, 14.187], [7.332, 1.774, 23.186], [9.092, 8.171, 23.617], [5.159, 4.345, 13.728], [5.94, 4.633, 19.935], [7.754, 6.108, 17.52], [7.819, 10.275, 14.765], [5.728, 10.259, 13.571], [4.054, 0.034, 15.647], [0.145, 2.839, 16.017], [3.785, 1.896, 15.823], [0.363, 2.332, 17.848], [7.104, 5.357, 15.278], [4.247, 4.872, 12.38], [7.394, 8.491, 18.907], [3.803, 1.947, 17.718], [5.537, 2.099, 15.55], [9.4, 8.598, 18.29], [0.349, 6.04, 16.004], [9.512, 7.195, 15.047], [3.645, 7.419, 17.884], [3.864, 9.953, 13.8], [6.681, 4.459, 13.989], [0.373, 9.907, 18.01], [2.647, 7.426, 13.906], [0.366, 7.37, 17.616], [2.607, 6.238, 12.889]]}, "structure_after_r2SCAN": {"cell_angstrom": [10.5, 10.5, 29.0], "elements": "Si Si O O O Si O Si Si O O Si O O Si O O O O O O Si O O Si Si Si Si O O O Si O O O O Si O Si O O O O O Si O O O Si O O Si O Si O O Si O O O Si O Si O O O O O Si O Si O O O O Hf O Hf O Hf O O Hf O Hf Hf O O Hf O O O Hf O Hf O Hf O O O Hf O Hf O Hf Hf O Hf O O O O O O O O O O O O Hf O O O O Hf Hf O O Hf O O O Hf Hf Hf O Hf O O Hf O O O O O O O Ti Ti O O Ti O O O Ti Ti O O Ti Be O Be O O", "tags": "0110110001000111101101101011110110011101111111001001001110100000110001002121111122221222211212122111112211122121112121212212121212222122211122111111111111111111111111", "positions_angstrom": [[5.265, 9.789, 6.439], [7.464, 5.837, 9.422], [3.154, 1.682, 13.841], [4.364, 3.748, 6.844], [8.532, 5.472, 10.586], [1.886, 2.43, 13.177], [2.082, 4.79, 7.494], [4.171, 7.804, 8.452], [0.012, 1.104, 7.166], [2.546, 9.793, 12.485], [4.382, 6.175, 8.171], [0.307, 8.926, 6.174], [2.952, 1.602, 7.649], [8.746, 1.538, 12.97], [9.602, 8.986, 11.368], [7.695, 3.904, 13.122], [7.114, 8.048, 13.61], [5.263, 8.869, 7.816], [9.541, 3.194, 11.218], [10.347, 10.066, 14.202], [6.665, 4.502, 8.964], [5.347, 7.589, 10.908], [1.811, 2.934, 9.381], [0.81, 10.486, 6.277], [9.194, 0.76, 14.317], [8.231, 9.89, 6.411], [1.426, 5.297, 12.845], [6.835, 9.336, 12.681], [2.396, 3.948, 12.704], [0.293, 10.012, 11.067], [0.596, 0.721, 8.664], [8.208, 2.811, 12.085], [7.354, 3.733, 17.273], [3.448, 6.298, 5.803], [4.139, 8.991, 5.513], [8.244, 9.686, 11.93], [1.731, 0.132, 11.391], [7.053, 2.556, 10.91], [2.056, 1.378, 8.982], [5.106, 6.527, 12.067], [9.311, 8.19, 10.008], [0.593, 2.63, 14.088], [6.457, 6.983, 9.924], [2.181, 3.181, 15.955], [9.897, 4.606, 10.542], [1.432, 1.636, 11.881], [1.498, 8.148, 5.383], [10.365, 4.466, 8.97], [7.926, 4.977, 16.478], [6.758, 9.815, 5.752], [2.825, 8.132, 7.594], [5.988, 3.331, 9.928], [8.307, 6.558, 8.263], [2.994, 7.885, 5.986], [4.019, 7.935, 10.036], [2.676, 0.38, 10.081], [10.495, 8.444, 14.092], [8.932, 0.849, 6.802], [0.856, 5.329, 14.374], [9.318, 9.075, 5.485], [3.603, 5.219, 7.064], [0.397, 2.699, 7.055], [4.455, 2.186, 7.45], [5.073, 0.924, 6.613], [4.842, 3.997, 10.885], [0.475, 5.327, 11.554], [5.297, 2.321, 8.849], [10.45, 8.149, 7.592], [1.056, 3.74, 8.164], [5.822, 9.002, 11.468], [9.045, 8.014, 8.422], [8.076, 9.159, 7.844], [2.149, 6.056, 23.423], [9.418, 7.455, 19.54], [9.145, 6.056, 23.419], [7.524, 7.689, 15.476], [1.414, 7.879, 14.688], [3.846, 6.229, 19.248], [9.504, 4.729, 16.059], [7.38, 0.419, 19.356], [9.138, 3.247, 23.479], [2.144, 0.806, 23.429], [0.396, 2.098, 23.057], [0.4, 0.844, 21.473], [6.221, 0.404, 15.613], [9.151, 9.935, 21.959], [9.15, 0.808, 23.43], [0.395, 3.571, 21.67], [3.897, 7.346, 23.055], [3.748, 10.142, 18.033], [5.546, 7.365, 19.423], [5.646, 8.496, 23.482], [7.483, 6.74, 19.479], [5.642, 0.806, 23.415], [2.11, 8.921, 18.29], [7.404, 0.839, 21.472], [2.148, 4.684, 21.951], [1.073, 5.279, 17.35], [2.023, 7.378, 19.597], [2.028, 4.838, 19.789], [7.336, 3.502, 19.23], [5.51, 10.097, 19.879], [9.142, 4.682, 21.953], [7.383, 6.092, 21.473], [0.459, 6.153, 19.245], [4.034, 1.142, 19.341], [2.209, 2.14, 19.509], [5.64, 4.686, 21.955], [2.149, 3.248, 23.48], [6.486, 0.377, 17.557], [2.147, 8.498, 23.481], [8.749, 2.007, 19.284], [2.039, 10.14, 19.876], [5.945, 2.084, 19.532], [7.401, 8.817, 21.67], [8.686, 8.948, 16.653], [5.642, 6.054, 23.433], [8.922, 4.918, 19.735], [3.885, 0.837, 21.468], [10.196, 8.021, 12.558], [5.648, 9.928, 21.952], [5.639, 3.246, 23.48], [9.444, 1.718, 15.627], [3.898, 8.813, 21.662], [9.298, 10.152, 19.777], [3.892, 2.097, 23.049], [2.37, 3.591, 18.014], [3.894, 3.56, 21.654], [3.88, 4.87, 17.916], [7.396, 7.346, 23.057], [0.4, 8.817, 21.66], [0.401, 6.094, 21.468], [7.389, 3.566, 21.66], [0.329, 1.162, 19.274], [0.4, 7.35, 23.051], [2.148, 9.934, 21.953], [3.901, 6.09, 21.471], [5.378, 8.895, 18.069], [5.991, 8.748, 16.147], [3.929, 8.409, 14.129], [7.392, 2.1, 23.051], [9.152, 8.496, 23.482], [5.125, 4.471, 13.736], [5.995, 4.936, 19.804], [7.8, 6.348, 17.397], [7.894, 10.384, 14.707], [5.784, 10.409, 13.45], [4.117, 0.233, 15.535], [0.181, 3.047, 15.893], [3.841, 2.111, 15.675], [0.417, 2.588, 17.712], [7.141, 5.552, 15.162], [4.264, 4.959, 12.34], [7.452, 8.768, 18.8], [3.865, 2.195, 17.564], [5.593, 2.297, 15.402], [9.47, 8.868, 18.18], [0.425, 6.262, 15.897], [9.564, 7.388, 14.986], [3.703, 7.678, 17.76], [3.918, 10.086, 13.726], [6.663, 4.596, 13.944], [0.45, 10.179, 17.877], [2.698, 7.592, 13.788], [0.43, 7.613, 17.512], [2.627, 6.381, 12.805]]}, "run_times": ["melt and quench of 2 cells with the learned potential PET-MAD, 64 runs (166 atoms): 2,324 to 5,666 s each on 4 vCPUs (AMD EPYC, Intel Xeon).", "r²SCAN relaxation, 128 runs (166 atoms): 115 to 806 s each on 16 vCPUs (AMD EPYC, Intel Xeon).", "HSE06 single point, 4 runs (166 atoms): 637 to 804 s each on 16 vCPUs (AMD EPYC, Intel Xeon)."]}